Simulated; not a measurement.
{"material": "amorphous SiO₂/largely crystalline HfO₂ with an oxide layer of 75% Lu and 25% Be", "family": "dipole layers between amorphous silica and largely crystalline hafnia", "design": {"dopant": "Lu", "codopant": "Be", "share": 25}, "added_cations_1e14_per_cm2": {"Be": 1.81, "Lu": 5.44}, "method": "Learned potentials made this structure. NEP89 quenched the two films, and PET-MAD relaxed them, and then, with every mass set to 25 u, melted the middle of the stack at 5000 K, held it at 3200 K for 4.5 ps, cooled it to 1400 K in 9 ps and then to 100 K, and relaxed it. r²SCAN at 500 eV (PAW, Γ point, dipole correction) then relaxed it for up to 12 steps, towards 0.12 eV/Å. Atoms tagged 0 stayed where the potentials put them, and those tagged 2 moved as one body. The undoped stacks' and crystalline oxides' values were calculated beforehand in the DFT code, with the same PAW files. A threshold shift is the vacuum step of a blank, which is the same stack with a layer of HfO₂, less this stack's.", "check_against_measurements": "This method missed its check: for six elements, differences between mean shifts were 0.32 V off, where 0.25 was allowed and predicting no change gives 0.44. That supports a large change's direction, and not its size. The other quantities are unchecked. No measured shift was compared for Be. No measured shift was compared for Lu.", "limits": "There is no silicon channel, gate metal or fixed charge, and the layer was put at the interface by hand. The potentials have no explicit long-range electrostatics. PET-MAD's energies favour large dipoles more than r²SCAN's do, so it probably exaggerates differences between layers. The slab's free faces can set its gap. The melt's height is fixed by an assumed volume for each oxide, which the added thickness mostly repeats.", "note": "This is one small glass. Its step scatters from glass to glass by 0.6 to 1.2 V, depending on the layer, so only the mean of many is a prediction. A state's shares are as the DFT code divides it among the atoms, and another division would give other shares.", "zero_of_the_shifts": "The blank only adds HfO₂ to HfO₂, which should shift nothing, yet its vacuum step lies 0.26 ± 0.05 V from that of the stack with no layer, for an unknown cause. So the zero of these shifts is unsure by about that much, and those from the blank were mostly more negative than the measured ones. This layer's mean shift is negative from the blank and positive from the stack with no layer, so the calculation doesn't show which way it moves a threshold.", "threshold_shift_of_all_cells_V": {"mean": -0.246, "standard_error": 0.077, "cells": 128, "mean_from_the_stack_with_no_layer": 0.019}, "r2SCAN": {"vacuum_step_hafnia_less_silica_eV": -2.352, "slab_gap_eV": 3.336, "highest_filled_state_shares": {"O": 0.92, "Si": 0.04, "Hf": 0.0, "Be": 0.02, "Lu": 0.03}, "lowest_empty_state_shares": {"O": 0.4, "Si": 0.0, "Hf": 0.6, "Be": 0.0, "Lu": 0.0}, "threshold_shift_V": 1.345, "largest_force_left_eV_per_angstrom": 0.102, "dopants": {"Be": {"effective_coordination_number": 2.82, "oxygen_bond_angstrom": 1.535, "share_of_its_oxygens_on_Si": 1.0, "share_of_its_oxygens_on_Hf": 0.33}, "Lu": {"effective_coordination_number": 5.73, "oxygen_bond_angstrom": 2.233, "share_of_its_oxygens_on_Si": 0.68, "share_of_its_oxygens_on_Hf": 0.61}}, "Si_O_Si_bridges": 32, "oxygens_on_one_Si": 32, "O_O_bonds": 0}, "structure_from_the_learned_potentials": {"cell_angstrom": [10.5, 10.5, 29.0], "elements": "O Si O Si O O O O O O Si O Si O O O O Si O Si O O O Si O O Si O O O O Si Si Si O O Si O Si O O O O O O O Si Si Si O Si O Si Si O Si O O O O Si O Si Si O O O O O O Si O O Hf O O Hf Hf Hf Hf O Hf O O Hf O Hf Hf Hf Hf O Hf O O O Hf O O Hf Hf O O O O O O O O O O O Hf Hf O O O O O Hf O Hf Hf O Hf Hf O O O Hf O O O O O O O Hf O O O O O O O Be O Be O O O Lu O O Lu O O O Lu Lu Lu O O Lu", "tags": "0111001110100100101001000110011000001110001100011101000001111011111110112112122221121222211112211221122221221212112122212112111222211211111212111111111111111111111", "positions_angstrom": [[3.092, 1.121, 7.841], [3.451, 10.408, 10.997], [5.381, 5.572, 10.047], [3.323, 9.001, 13.613], [2.183, 6.984, 6.05], [3.866, 6.94, 8.09], [0.63, 4.808, 9.818], [2.746, 9.567, 12.229], [1.489, 2.242, 9.728], [9.058, 6.115, 8.759], [8.001, 10.287, 16.044], [5.565, 9.463, 7.682], [1.804, 0.98, 8.806], [10.485, 7.173, 10.863], [3.583, 2.873, 6.027], [0.832, 9.074, 6.688], [10.278, 8.534, 19.427], [8.568, 6.41, 7.248], [2.339, 10.319, 9.837], [7.041, 9.083, 8.244], [3.903, 4.361, 8.324], [10.241, 7.946, 13.59], [1.005, 6.893, 8.361], [4.42, 4.039, 6.81], [9.868, 6.897, 6.359], [4.834, 9.651, 10.617], [8.418, 0.58, 11.989], [9.535, 0.22, 5.68], [8.294, 2.97, 8.309], [8.108, 1.924, 12.964], [2.937, 2.564, 13.432], [8.001, 0.454, 6.213], [0.483, 0.132, 6.415], [3.167, 1.306, 6.236], [6.786, 10.088, 5.475], [8.024, 4.979, 6.626], [1.061, 5.035, 14.281], [5.904, 7.764, 12.024], [6.756, 5.344, 14.715], [7.524, 7.674, 7.49], [7.779, 2.079, 6.034], [0.487, 0.898, 7.862], [7.14, 8.848, 9.825], [2.473, 4.822, 15.096], [7.997, 10.326, 7.742], [5.934, 3.531, 7.016], [3.774, 6.914, 6.446], [8.237, 2.662, 9.927], [4.269, 2.502, 12.57], [4.009, 1.368, 11.427], [7.532, 3.424, 6.958], [3.434, 7.397, 13.744], [3.947, 5.738, 9.197], [5.308, 9.598, 6.085], [4.627, 8.132, 5.734], [0.841, 7.464, 6.837], [4.285, 0.281, 5.668], [8.192, 1.087, 10.438], [0.023, 5.684, 15.325], [9.597, 3.12, 10.796], [1.399, 1.003, 17.554], [4.343, 5.45, 5.982], [0.05, 6.227, 9.492], [6.238, 9.068, 11.131], [7.078, 3.489, 10.65], [4.695, 3.919, 11.842], [4.787, 9.67, 13.946], [2.981, 6.124, 10.41], [2.495, 9.611, 14.881], [1.712, 0.873, 5.603], [10.4, 6.801, 12.442], [5.534, 5.976, 13.885], [3.708, 3.096, 21.518], [1.225, 8.187, 18.006], [7.673, 1.184, 19.741], [8.908, 8.343, 23.473], [4.326, 10.189, 15.941], [10.205, 3.091, 23.101], [2.294, 8.344, 22.0], [4.957, 3.092, 23.103], [6.429, 10.092, 21.711], [6.324, 1.442, 18.302], [4.899, 8.371, 19.607], [8.958, 6.591, 21.515], [9.125, 10.196, 19.415], [8.908, 1.345, 23.473], [10.205, 6.591, 23.101], [10.206, 10.091, 23.102], [7.542, 1.342, 21.997], [9.032, 6.762, 19.344], [5.312, 8.126, 16.033], [3.465, 2.894, 19.411], [7.965, 6.732, 17.532], [8.957, 10.091, 21.516], [3.659, 8.345, 23.476], [6.693, 4.677, 17.976], [2.428, 1.214, 19.962], [3.659, 4.848, 23.477], [2.293, 4.845, 22.001], [3.724, 6.675, 19.392], [7.614, 4.049, 14.228], [0.85, 4.842, 23.523], [3.659, 1.345, 23.476], [8.909, 4.844, 23.474], [1.18, 6.594, 21.712], [0.306, 3.624, 13.824], [8.959, 3.092, 21.515], [6.102, 8.341, 23.521], [0.188, 8.714, 16.36], [6.43, 3.091, 21.712], [7.922, 10.125, 17.664], [4.956, 10.091, 23.102], [9.178, 3.755, 12.697], [7.787, 8.372, 19.767], [6.101, 1.342, 23.524], [8.862, 0.931, 15.346], [1.18, 3.092, 21.714], [1.18, 10.094, 21.713], [7.543, 4.842, 21.998], [2.201, 2.443, 17.79], [2.292, 1.343, 22.001], [7.048, 2.109, 14.766], [6.478, 0.237, 15.606], [7.542, 8.342, 21.998], [3.782, 10.091, 19.45], [2.847, 4.828, 19.783], [5.228, 10.187, 17.843], [3.708, 10.093, 21.517], [4.956, 6.591, 23.101], [6.429, 6.592, 21.71], [3.709, 6.595, 21.517], [7.147, 2.75, 16.905], [4.218, 1.591, 16.084], [0.851, 8.342, 23.525], [7.861, 5.056, 19.609], [4.866, 1.303, 19.675], [9.436, 7.126, 15.989], [5.326, 3.392, 18.61], [2.475, 10.157, 17.714], [0.851, 1.341, 23.525], [9.176, 5.686, 12.52], [6.101, 4.841, 23.523], [2.407, 8.324, 19.804], [2.864, 7.044, 17.517], [0.579, 3.362, 10.031], [0.096, 0.64, 18.458], [5.756, 4.206, 10.676], [9.804, 0.076, 12.574], [5.927, 5.024, 16.078], [5.38, 6.153, 18.382], [6.494, 8.25, 14.065], [1.24, 5.918, 12.929], [5.5, 2.16, 13.62], [4.284, 6.143, 11.998], [7.189, 9.942, 12.217], [8.305, 8.894, 15.313], [10.478, 6.566, 17.908], [6.313, 8.202, 18.056], [2.519, 2.626, 15.409], [4.016, 6.372, 15.669], [1.077, 1.098, 15.958], [7.782, 6.564, 14.842], [0.157, 9.973, 14.432]]}, "structure_after_r2SCAN": {"cell_angstrom": [10.5, 10.5, 29.0], "elements": "O Si O Si O O O O O O Si O Si O O O O Si O Si O O O Si O O Si O O O O Si Si Si O O Si O Si O O O O O O O Si Si Si O Si O Si Si O Si O O O O Si O Si Si O O O O O O Si O O Hf O O Hf Hf Hf Hf O Hf O O Hf O Hf Hf Hf Hf O Hf O O O Hf O O Hf Hf O O O O O O O O O O O Hf Hf O O O O O Hf O Hf Hf O Hf Hf O O O Hf O O O O O O O Hf O O O O O O O Be O Be O O O Lu O O Lu O O O Lu Lu Lu O O Lu", "tags": "0111001110100100101001000110011000001110001100011101000001111011111110112112122221121222211112211221122221221212112122212112111222211211111212111111111111111111111", "positions_angstrom": [[3.092, 1.121, 7.841], [3.293, 10.234, 10.892], [5.317, 5.53, 10.112], [2.994, 8.839, 13.482], [2.183, 6.984, 6.05], [3.866, 6.94, 8.09], [0.516, 4.772, 9.886], [2.56, 9.292, 12.021], [1.542, 2.239, 9.746], [9.058, 6.115, 8.759], [7.534, 10.089, 15.93], [5.565, 9.463, 7.682], [1.804, 0.98, 8.806], [10.39, 7.169, 10.849], [3.583, 2.873, 6.027], [0.832, 9.074, 6.688], [9.742, 8.364, 19.266], [8.568, 6.41, 7.248], [2.188, 10.212, 9.738], [7.041, 9.083, 8.244], [3.903, 4.361, 8.324], [9.851, 7.785, 13.576], [1.005, 6.893, 8.361], [4.42, 4.039, 6.81], [9.868, 6.897, 6.359], [4.677, 9.553, 10.422], [8.121, 0.462, 11.902], [9.535, 0.22, 5.68], [8.294, 2.97, 8.309], [7.862, 1.787, 12.89], [2.711, 2.606, 13.286], [8.001, 0.454, 6.213], [0.483, 0.132, 6.415], [3.167, 1.306, 6.236], [6.786, 10.088, 5.475], [8.024, 4.979, 6.626], [0.679, 4.909, 14.216], [5.591, 7.662, 11.901], [6.404, 5.154, 14.57], [7.524, 7.674, 7.49], [7.779, 2.079, 6.034], [0.487, 0.898, 7.862], [7.071, 8.783, 9.82], [2.065, 4.686, 15.071], [7.997, 10.326, 7.742], [5.934, 3.531, 7.016], [3.774, 6.914, 6.446], [8.195, 2.599, 9.892], [4.065, 2.377, 12.483], [3.808, 1.164, 11.438], [7.532, 3.424, 6.958], [3.154, 7.252, 13.702], [3.947, 5.738, 9.197], [5.308, 9.598, 6.085], [4.627, 8.132, 5.734], [0.841, 7.464, 6.837], [4.285, 0.281, 5.668], [7.912, 1.046, 10.371], [-0.405, 5.52, 15.23], [9.587, 2.906, 10.743], [0.894, 0.845, 17.366], [4.343, 5.45, 5.982], [0.038, 6.215, 9.485], [6.028, 8.953, 11.03], [7.179, 3.562, 10.746], [4.606, 3.74, 11.732], [4.426, 9.563, 13.859], [2.843, 6.06, 10.298], [2.084, 9.491, 14.669], [1.712, 0.873, 5.603], [10.124, 6.709, 12.376], [5.193, 5.805, 13.76], [3.145, 2.903, 21.312], [0.699, 8.051, 17.847], [7.11, 0.982, 19.526], [8.346, 8.15, 23.266], [3.879, 10.059, 15.809], [9.643, 2.898, 22.894], [1.731, 8.151, 21.793], [4.395, 2.899, 22.896], [5.866, 9.899, 21.504], [5.779, 1.277, 18.07], [4.359, 8.153, 19.435], [8.395, 6.398, 21.308], [8.611, 10.026, 19.227], [8.346, 1.152, 23.266], [9.642, 6.398, 22.894], [9.644, 9.898, 22.895], [6.98, 1.149, 21.79], [8.515, 6.584, 19.16], [4.858, 7.976, 15.904], [2.932, 2.716, 19.2], [7.465, 6.527, 17.371], [8.395, 9.898, 21.309], [3.097, 8.152, 23.27], [6.206, 4.479, 17.816], [1.898, 1.026, 19.756], [3.096, 4.655, 23.27], [1.73, 4.652, 21.794], [3.178, 6.489, 19.176], [7.3, 3.905, 14.073], [0.287, 4.649, 23.316], [3.096, 1.152, 23.269], [8.346, 4.65, 23.267], [0.618, 6.401, 21.505], [-0.026, 3.502, 13.708], [8.396, 2.899, 21.308], [5.539, 8.148, 23.314], [-0.323, 8.612, 16.216], [5.868, 2.898, 21.505], [7.467, 9.807, 17.523], [4.394, 9.898, 22.895], [8.848, 3.666, 12.502], [7.257, 8.165, 19.608], [5.538, 1.148, 23.317], [8.459, 0.704, 15.257], [0.617, 2.899, 21.507], [0.617, 9.901, 21.506], [6.981, 4.649, 21.791], [1.66, 2.296, 17.603], [1.73, 1.15, 21.795], [6.803, 1.983, 14.675], [6.036, 0.217, 15.642], [6.98, 8.149, 21.791], [3.265, 9.905, 19.261], [2.303, 4.645, 19.584], [4.731, 9.972, 17.709], [3.145, 9.9, 21.311], [4.394, 6.398, 22.894], [5.866, 6.398, 21.504], [3.146, 6.402, 21.31], [6.772, 2.642, 16.814], [3.714, 1.446, 16.017], [0.288, 8.149, 23.318], [7.302, 4.892, 19.474], [4.33, 1.133, 19.465], [8.996, 6.98, 15.812], [4.799, 3.209, 18.397], [1.967, 10.001, 17.529], [0.288, 1.148, 23.318], [8.916, 5.59, 12.346], [5.538, 4.648, 23.316], [1.867, 8.145, 19.624], [2.335, 6.917, 17.33], [0.563, 3.31, 10.046], [-0.42, 0.463, 18.25], [5.744, 4.172, 10.719], [9.505, -0.102, 12.429], [5.544, 4.807, 15.898], [4.782, 5.946, 18.082], [6.042, 8.039, 13.956], [0.946, 5.841, 12.918], [5.222, 1.998, 13.591], [3.981, 5.98, 11.96], [6.871, 9.868, 12.152], [7.762, 8.722, 15.148], [9.988, 6.423, 17.742], [5.81, 7.997, 17.906], [2.054, 2.487, 15.21], [3.651, 6.172, 15.634], [0.617, 0.938, 15.762], [7.402, 6.387, 14.68], [-0.22, 9.842, 14.32]]}, "run_times": ["melt and quench of 2 cells with the learned potential PET-MAD, 64 runs (163 atoms): 2,660 to 5,688 s each on 4 vCPUs (AMD EPYC, Intel Xeon).", "r²SCAN relaxation, 128 runs (163 atoms): 134 to 571 s each on 16 vCPUs (AMD EPYC, Intel Xeon).", "HSE06 single point, 4 runs (163 atoms): 427 to 854 s each on 16 vCPUs (AMD EPYC, Intel Xeon)."]}